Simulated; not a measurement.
{"formula": "CsHIF", "space_group": "Cm", "property": "band gap", "method": {"name": "HSE06, without phonons or spin–orbit coupling, but for the values that name the coupling", "program": "dft"}, "notes": ["The change that spin–orbit coupling makes to the gap is from HSE06 made self-consistent with it."], "values": {"band_gap_eV": 5.28, "gap_type": "direct", "valence_top_at": "Γ", "conduction_bottom_at": "Γ", "least_direct_gap_eV": 5.28, "band_gap_with_spin_orbit_eV": 5.0, "least_direct_gap_with_spin_orbit_eV": 5.0}, "structure": {"cell": {"a": 8.419, "b": 5.62, "c": 5.076, "beta": 90.26}, "sites": [["Cs", "2a", 0, 0, 0], ["H", "2a", 0.4226, 0, 0.2653], ["I", "2a", 0.6445, 0, 0.5206], ["F", "2a", 0.3477, 0, 0.1202]], "relaxed_in": "r²SCAN+rVV10", "starting_structure": "a calculated one from the Alexandria database"}, "ground_state": {"method": "r²SCAN+rVV10", "program": "dft", "energy_above_hull_meV_per_atom": 5, "band_gap_eV": 4.75, "band_gap_with_spin_orbit_eV": 4.49, "magnetic_order": "none"}, "notes_on_the_results": {"on_the_method": {"known_error": "In our tests on ten ionic halides to which it gave 4 to 6 eV, HSE06 was 1.1 to 2.6 eV narrower than the measured band gap."}}, "run_times": {"this_property": ["HSE06 single point with band energies (4 atoms, 48 k-points, bands at 3 k-points): 10 s on 16 vCPUs (Intel Xeon).", "HSE06 single point (4 atoms, 30 k-points): 8 s on 16 vCPUs (Intel Xeon).", "HSE06+SOC single point (4 atoms, 30 k-points): 12 s on 16 vCPUs (AMD EPYC).", "Together these used 8.0 vCPU-minutes."]}}